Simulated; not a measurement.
{"property": "binding energies and charge levels of a defect pair", "host": "wurtzite GaN", "formula": "GaN", "space_group": "P6_3mc", "defect": "Cd on a site of Ga next to O on a site of N", "symbol": "Cd_Ga–O_N", "method": "The defects' values and the gaps are calculated by DFT, and not measured. The main ones are the hybrid HSE06's, with r²SCAN's beside them where those were obtained. The program is the DFT code, a plane-wave PAW code, at 420 eV, with one mean-value k-point in each supercell. In every functional the cell is held at r²SCAN's lattice, and the host's sites and the distances between them are r²SCAN's. At each charge r²SCAN relaxed many starts in the small cell (sites, bonds made or broken, spins and random moves), and the best of those in the main cell. HSE06 then relaxed the best few at the charges that might be stable, with further starts where a carrier might settle on one atom. Charged cells have Kumagai and Oba's correction (Phys. Rev. B 89, 195205), by our own code, with the static permittivity. Band edges are the perfect crystal's in the same functional, a hybrid's from a coarse mesh plus r²SCAN's change to a fine one, and they aren't shifted to the measured gap. As a check of the size, r²SCAN's lowest structures were relaxed again in the large cell. There is no spin–orbit coupling, dispersion term or vibrational energy. Each run's spin is collinear and fixed. Open shells with no net spin were tried only on dangling bonds in a covalent crystal, or where some moments had turned over by themselves. Holes on separate anions were mostly tried only with parallel spins, so their net spin is undecided.", "known_error": "Against 60 measured levels of pairs, most of them in Si and none a deep one in an oxide, this method's HSE06 missed by 0.09 eV on average and by at most 0.42, so close levels or spins may be in the wrong order, and 14 of the 60 came out metastable or at or beyond a band's edge. Against 18 measured binding energies HSE06 missed by 0.21 eV on average and by at most 0.74, nearly always binding too strongly. Other functionals' values weren't checked against measurements. Levels in wide-gap oxides and nitrides are probably less sure, since they move with the share of exact exchange. The large cell moved about 95% of r²SCAN's levels and bindings by 0.09 eV or less, though it tends to move a layered host's further. Searching 61 defects again, with three times the random moves, found a lower state in HSE06 for 5 of them, by 0.2 to 0.5 eV, and at 7 of 183 stable charges.", "definitions": "The two parts are nearest neighbours of their kinds of site, and an interstitial lies beside its partner or on an atom beside it. A binding energy is the separate parts' energy less the pair's, so it's positive where they attract. At a fixed charge the parts share it in the cheapest way that their counted states allow, which may leave a hole (h⁺) or an electron (e⁻) to the crystal. At a given Fermi level each has its own stable charge, and electrons come and go at that level. A neutral defect is the lowest of its neutral state and its charged ones with their carriers given to the crystal, at the band's edge or self-trapped. Each charge has the lowest sites, shape and spin that were found for it, so a level may join states on unlike sites. Levels are thermodynamic. Stable charges, structures and unlabelled values are HSE06's. A level at or just beyond an edge is of a localised state, and may lie inside the real gap, above all where HSE06's is too narrow. Another functional's values are for the same charges, from its own valence band, and may lie outside its own gap. They're left out where no such state was obtained in it, or its lowest isn't counted. A state isn't counted if a carrier has over 30% of its weight spread on the far half of the atoms, so shallow, hydrogen-like levels are missing, and such a donor or acceptor shows as charged across the gap. Nor is one in which the host breaks down at an extreme charge, by joining its anions with more holes than the parts bring or by further atoms leaving their sites, though most that have a milder charge's shape do count, as do most pairs with v_O at +2. Such states weren't searched in full. A state's energy is its cell's less the perfect cell's, with its electrons exchanged at the valence band's top and no reservoir for its atoms. Its nearest atoms are in Å from its middle. An atom's moment is the spin in its share of the cell, which can be a neighbour's dangling bond's. A small v is a vacancy.", "notes_with_values_in_HSE06_unless_they_name_another_method": [], "band_gap_eV": {"HSE06": 3.2, "r2SCAN": 2.35}, "binding_energies": {"at_fixed_charge": [{"reaction": "Cd_Ga(-1) + O_N(+1) → Cd_Ga–O_N(0)", "binding_eV": {"HSE06": 0.96, "r2SCAN": 0.95, "r2SCAN_in_the_large_cell": 0.95}}], "by_fermi_level_in_HSE06": [{"fermi_level": "the valence band's top", "reaction": "Cd_Ga(0) + O_N(+1) + e⁻ → Cd_Ga–O_N(0)", "binding_eV": {"HSE06": 0.49}}, {"fermi_level": "mid-gap", "reaction": "Cd_Ga(-1) + O_N(+1) → Cd_Ga–O_N(0)", "binding_eV": {"HSE06": 0.96}}, {"fermi_level": "the conduction band's bottom", "reaction": "Cd_Ga(-1) + O_N(+1) → Cd_Ga–O_N(0)", "binding_eV": {"HSE06": 0.96}}], "between_neutral_defects_in_HSE06": {"binding_eV": {"HSE06": 3.69}, "with_their_carriers_in_the_crystal": ["O_N(+1)"]}, "further_apart_in_r2SCAN": {"charge": 0, "about": "Some pairings beyond nearest neighbours, on the nearest pair's kinds of site, each relaxed once at its spin, with no search. A negative energy means that it's bound more strongly.", "pairings": [{"sites_apart_Å": 3.23, "energy_above_the_nearest_pair_eV": {"r2SCAN": 0.57}}, {"sites_apart_Å": 3.73, "energy_above_the_nearest_pair_eV": {"r2SCAN": 0.62}}, {"sites_apart_Å": 3.74, "energy_above_the_nearest_pair_eV": {"r2SCAN": 0.61}}, {"sites_apart_Å": 4.54, "energy_above_the_nearest_pair_eV": {"r2SCAN": 0.58}}, {"sites_apart_Å": 4.54, "energy_above_the_nearest_pair_eV": {"r2SCAN": 0.59}}]}}, "stable_charges_in_HSE06": [0], "charge_transition_levels": [], "parts_alone": {"Cd_Ga": {"stable_charges_in_HSE06": [0, -1], "charge_transition_levels": [{"transition": "(0/-1)", "above_valence_band_eV": {"HSE06": 0.47, "r2SCAN": 0.24, "r2SCAN_in_the_large_cell": 0.23}, "below_conduction_band_in_HSE06_eV": 2.73}]}, "O_N": {"stable_charges_in_HSE06": [1], "charge_transition_levels": []}}, "states": [{"method": "HSE06", "charge": 1, "stable_for_fermi_levels_eV": null, "net_spin_μB": 1, "structure": "One O lies on a 4-fold site of N, with 3 Ga at 1.96 to 1.99 Å and 1 Cd at 2.24 Å. One Cd lies on a 4-fold site of Ga, with 3 N at 2.11 to 2.23 Å and 1 O at 2.24 Å. Those two atoms are 2.24 Å apart. Its largest moments, in μB, are 0.51 on N and 0.10 on N.", "energy_eV": {"HSE06": -4655.459}, "of_which_Kumagai_Oba_correction_eV": 0.234}, {"method": "HSE06", "charge": 0, "stable_for_fermi_levels_eV": [0.0, 3.2], "net_spin_μB": 0, "structure": "One O lies on a 4-fold site of N, with 3 Ga at 1.95 to 1.97 Å and 1 Cd at 2.28 Å. One Cd lies on a 4-fold site of Ga, with 3 N at 2.15 Å and 1 O at 2.28 Å. Those two atoms are 2.28 Å apart.", "energy_eV": {"HSE06": -4655.472}, "of_which_Kumagai_Oba_correction_eV": 0, "nearest_atoms": ["O -0.93 -0.54 -0.38", "Cd 0.93 0.54 0.38", "Ga -0.74 -2.33 0.36", "Ga -2.39 0.52 0.36", "Ga -0.73 -0.42 -2.33", "N 0.87 2.55 -0.36", "N 2.64 -0.53 -0.36", "N 0.87 0.50 2.53"], "next_state_found": {"method": "HSE06", "higher_by_eV": {"HSE06": 0.04}, "net_spin_μB": 0, "structure": "One O lies on a 4-fold site of N, with 3 Ga at 1.96 Å and 1 Cd at 2.28 Å. One Cd lies on a 4-fold site of Ga, with 3 N at 2.14 to 2.15 Å and 1 O at 2.28 Å. Those two atoms are 2.28 Å apart."}}], "search": {"charges_tried": [-2, -1, 0, 1, 2], "r2SCAN_relaxations_in_the_small_cell": 263, "r2SCAN_relaxations_in_the_main_cell": 12, "HSE06_relaxations": 6}, "host_crystal": {"lattice": "relaxed in r²SCAN", "primitive_cell_Å": ["3.1830 0.0000 0.0000", "-1.5915 2.7566 0.0000", "0.0000 0.0000 5.1833"], "atoms_Å": ["Ga 0.0000 1.8377 0.0001", "Ga 1.5915 0.9189 2.5917", "N 0.0000 1.8377 1.9530", "N 1.5915 0.9189 4.5447"], "static_permittivity_in_r2SCAN_xx_yy_zz": [9.6, 9.6, 10.6], "supercells": {"small": {"atoms": 72, "nearest_image_Å": 9.9}, "main": {"atoms": 156, "nearest_image_Å": 12.6, "matrix": [[3, -1, 1], [-2, -3, 2], [1, -2, -2]], "k_point": [0.23, 0.27, 0.25]}, "large": {"atoms": 312, "nearest_image_Å": 16.4}}}, "run_times": ["search of many r²SCAN relaxations, four at a time, in the small cell, 9 runs (72 atoms): 689 to 1,338 s each on 16 vCPUs (AMD EPYC).", "r²SCAN relaxation, in the main cell, 18 runs: 49 to 230 s each on 8 vCPUs (AMD EPYC).", "HSE06 band edges, in the primitive cell (4 atoms): 11 s on 32 vCPUs (AMD EPYC).", "r²SCAN band edges, in the primitive cell, 2 runs (4 atoms): 6 to 9 s each on 32 vCPUs (AMD EPYC).", "HSE06 relaxation, in the main cell, 7 runs: 6 to 17 s each on one H100.", "r²SCAN relaxation, in the large cell: 58 s on 32 vCPUs (AMD EPYC).", "r²SCAN relaxation, in the large cell, 2 runs: 6 to 10 s each on one H100."]}